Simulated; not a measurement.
{"formula": "Ba6PN2", "space_group": "C2/m", "property": "orbital make-up of the electronic states", "method": {"name": "r²SCAN+rVV10, with Löwdin's projections of the states", "program": "our DFT code", "known_error": "In our tests on 61 crystals, our DFT code and VASP agreed within 0.05 eV on a centre and 1 point on a share nine times in ten, but another choice of orbitals often changes a share by 10 to 60% of itself, and typically moves a centre by 0.1 eV, or by 0.3 for an early metal's d and 0.7 for a metal's p."}, "notes": ["Our DFT code projects the states on free atoms' orbitals, made orthogonal by Löwdin's method, and our own script averages over energy, so counts and shares are approximate.", "A shell's centre is the mean energy of the middle 80% of its filled states, over all its element's atoms, and its marks are the means around their 10% and 90% points. Its count includes its share of the bonds, so a formally empty shell has one too.", "What a shell has below the lowest energy that is counted, as in the 2s bands of N, O and F, is left out, so its count can be short.", "Energies are from the valence-band top, and states are counted down to −12 eV, or −17 for Ba 5p. A shell may have gaps between its marks, so its centre is a mean and needn't be a level. Weight in a distant band can pull a mark far out, and the centre too.", "The shares of the highest filled and the lowest empty state are means over any states that are degenerate with them. Those within 0.3 eV can differ, since a flatter band nearby can outweigh that state.", "The rest of the states lies in shells that aren't named, such as most elements' outer s, or in no orbital, as between the atoms. At the lowest empty state it is so large that the named shells are a poor description. Most metals' empty p shells aren't projected on, so their neighbours' counts and shares take in part of that weight.", "The empty d shell of Ba is projected on for the shares, and not for the counts.", "The d shell of Ba is wide enough to take in part of the neighbours' states, so its weight in the filled states can be too high.", "These states are calculated without spin–orbit coupling, which would split Ba 5p.", "The remaining notes are on the crystal's structure and ground state.", "r²SCAN+rVV10 can choose the wrong magnetic order, or give one to a crystal that really has none."], "caution": "The crystal's structure or ground state is in some doubt; see the notes after the results.", "structure": {"cell": {"a": 17.752, "b": 4.183, "c": 10.002, "beta": 109.78}, "sites": [["Ba", "4i", 0.1828, 0, 0.1598], ["Ba", "4i", 0.1675, 0, 0.522], ["Ba", "4i", 0.4954, 0, 0.7717], ["P", "2a", 0, 0, 0], ["N", "4i", 0.3271, 0, 0.6554]], "relaxed_in": "r²SCAN+rVV10", "starting_structure": "a calculated one from the Alexandria database"}, "values": {"filled_shells": {"Ba 5p": {"electrons_per_atom": 6.0, "centre_eV": -13.93, "lower_mark_eV": -14.7, "upper_mark_eV": -13.1}, "P 3p": {"electrons_per_atom": 4.8, "centre_eV": -1.89, "lower_mark_eV": -2.4, "upper_mark_eV": -1.2}, "N 2p": {"electrons_per_atom": 4.7, "centre_eV": -1.82, "lower_mark_eV": -2.3, "upper_mark_eV": -1.5}}, "shares_within_0.3_eV_of_the_valence_band_top_percent": {"Ba 5d": 58, "N 2p": 8, "P 3p": 4, "the rest": 30}, "shares_within_0.3_eV_of_the_conduction_band_bottom_percent": {"Ba 5d": 74, "N 2p": 3, "P 3p": 2, "the rest": 21}, "shares_of_the_highest_filled_state_percent": {"Ba 5d": 68, "N 2p": 11, "P 3p": 1, "the rest": 19}, "shares_of_the_lowest_empty_state_percent": {"Ba 5d": 46, "N 2p": 4, "P 3p": 1, "the rest": 48}}, "ground_state": {"method": "r²SCAN+rVV10", "program": "our DFT code", "energy_above_hull_meV_per_atom": null, "magnetic_order": "antiferromagnetic"}, "notes_on_the_results": {"notes": ["The highest energy at which Ba 5p holds most of the states is −13.41 eV, and the next band begins 1.55 eV above that.", "The remaining notes are on the crystal's structure and ground state.", "The spin density's absolute value adds up to 1.58 μB per formula unit, and the moments within atomic spheres, without their signs, to 0.05. Before it's relaxed, this state lies 15.7 meV per atom below the one without spin. Another pattern of the spins is too close in energy to rank, so the pattern is in doubt, and with it the bands near the Fermi level. DFT often gives a crystal a spread spin that the real one lacks, so that spin, and any gap that it opens, may not be real.", "The lowest ferrimagnetic state lies 5.5 meV per atom above this one, with the full k-points and before either is relaxed.", "In its magnetic order, a distortion strains the crystal by up to 0.3% and shifts atoms by up to 0.03 Å, which is averaged out in the structure that is given.", "The energy above the hull has no value, since the competing phases weren't searched for spins that no one atom holds, which could lower them too. The crystal's state without spin lies at least 59 meV per atom above the hull, by our list of measured and predicted phases in the same method, and perhaps much more."]}, "run_times": {"this_property": ["Our DFT code, r²SCAN+rVV10 single point with density of states, 4 runs (18 atoms, 48 k-points, 336-point k-mesh for the density of states, spin-polarised): 5.6 to 14 min each on 16 vCPUs (Intel Xeon), summing to 32 min.", "Of these, the runs added for the analysis of the shells (methods run: r²SCAN+rVV10) used 3.5 vCPU-hours.", "A calculation may also rest on runs that weren't added for it."]}}